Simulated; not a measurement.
{"formula": "PbAtBr2", "space_group": "C2/m", "property": "effective masses", "method": {"name": "r²SCAN+rVV10 without spin–orbit coupling or phonons, as the bare bands' conductivity masses, averaged over each edge's carriers at 300 K", "program": "The DFT code and BoltzTraP2 26.3.1", "known_error": "Without spin–orbit coupling, masses in compounds of Tl, Pb, Bi, Po or At can be far off, and in our tests on two lead chalcogenides were about four times the measured ones or more."}, "notes": ["A carrier's mass is the harmonic mean over directions.", "The distance to the next band is the least at one k-point, among the states within 0.1 eV of the edge.", "Spin–orbit coupling on its heavy atoms can change the masses markedly.", "Values are capped at 50 mₑ. A heavier mass is only rough, and the interpolation's noise can make it far too light.", "Coordinates of k are in the reciprocal axes of the conventional cell.", "The remaining notes are on the crystal's structure and ground state.", "Nearly all the compounds of At from which the hull is built are copies of like elements' compounds, so a missing competing phase is likelier than usual.", "Spin–orbit coupling, left out unless a result names it, is strong in At. In our r²SCAN tests it raised four astatides' formation energies by 0.2 eV per At atom, lowered KAtF₄'s by as much, and narrowed the astatides' gaps by up to 0.9 eV.", "The ground state's two gaps alone don't show whether spin–orbit coupling has inverted the bands.", "Without spin–orbit coupling, the gap in r²SCAN+rVV10 of a compound of Pb, Bi or Po can be far wider than the real one, as it is in PbTe and Bi₂Te₃.", "With spin–orbit coupling a gap in r²SCAN+rVV10 is usually too narrow, unless the bands are inverted, so it needn't be nearer the real one than the gap without."], "caution": "Some of these results are doubtful; see the notes after them.", "values": {"electron_mass_mₑ": 2.7, "electron_masses_by_direction_mₑ": {"at 11° from the normal to the ab plane": 1.1, "along b": 8.7, "at 11° from a": 9.1}, "electron_density_of_states_mass_mₑ": 5.2, "effective_density_of_conduction_states_at_300_K_per_cm3": 3e+20, "conduction_bottom_at": "near k = (0.92, 0.31, −0.48)", "distance_to_the_next_conduction_band_eV": 1.13, "hole_mass_mₑ": 1.5, "hole_masses_by_direction_mₑ": {"along b": 0.51, "at 25° from [101]": 14, "at 21° from [10−1]": "over 50"}, "hole_density_of_states_mass_mₑ": 4.7, "effective_density_of_valence_states_at_300_K_per_cm3": 2.5e+20, "valence_top_at": "zone-boundary point k = (1, 0, −0.5)", "distance_to_the_next_valence_band_eV": 0.5}, "structure": {"cell": {"a": 19.15, "b": 4.477, "c": 8.126, "beta": 110.24}, "sites": [["Pb", "4i", 0.2253, 0, 0.2183], ["At", "4i", 0.0414, 0, 0.1875], ["Br", "4i", 0.1757, 0, 0.5689], ["Br", "4i", 0.3399, 0, 0.0471]], "relaxed_in": "r²SCAN+rVV10", "starting_structure": "a guess, made by putting other elements into another crystal's structure, with its cell estimated from like compounds, by learned potentials and a fit to DFT's volumes"}, "ground_state": {"method": "r²SCAN+rVV10", "program": "dft", "energy_above_hull_meV_per_atom": 62, "magnetic_order": "none"}, "notes_on_the_results": {"notes": ["Holes, whose edge lies at the zone-boundary point k = (1, 0, −0.5): 0.51 mₑ along b, 13.6 at 25° from [101] and 500 at 21° from [10−1], with a harmonic mean of 1.48. Their density-of-states mass, with all bands and valleys, is 4.67 mₑ. At the edge's own wavevector, the next band lies 0.66 eV lower. Among the states within 0.1 eV of the edge, that vertical distance falls to about 0.50 eV.", "With spin–orbit coupling the valence top is at Γ, so the holes' masses may differ from these."]}, "run_times": {"this_property": ["r²SCAN+rVV10 single point with band energies, 5 runs (8 atoms, 36 k-points): from 18 s (bands at 58 k-points) to 38 s (bands at 320 k-points) on 16 vCPUs (Intel Xeon), summing to 2.2 min.", "r²SCAN+rVV10 single point with band energies (8 atoms, 36 k-points, bands at 1 k-point): 28 s on 4 vCPUs (Intel Xeon).", "BoltzTraP2, band interpolation and Boltzmann transport (8 atoms, 2 bands, 560 irreducible k-points): 5 s on 4 vCPUs (AMD EPYC).", "Together these used 37 vCPU-minutes."]}}